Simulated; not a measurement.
{"fragment": "CH3C(O)CHC(CH2)O", "formula": "C5H6O2", "face": "Rh(111)", "about": "Part of a network of reactions for the thermal atomic layer deposition of Rh on itself. The slab was cut from the crystal at rev-vdW-DF2's lattice (a = 3.811 Å), and is 6.6 Å thick, with its lowest 50% of atoms held. In rev-vdW-DF2's tests of this slab with Cl, CO and an adatom, a finer k-mesh than the energies' moved an energy of adsorption by up to 0.01 eV (0.6%), a wider cell (where the site was the same) by 0.04 eV (2.1%), and more held layers by 0.06 eV (3.0%), where the percentages are of those energies' mean size. The clean slab has no moment in rev-vdW-DF2, but r²SCAN+rVV10 has a magnetic state that is 3 meV an atom lower, which isn't used.", "method": "Plane-wave PAW DFT. rev-vdW-DF2 made the structures and vibrations, from starts that learned potentials proposed, and r²SCAN+rVV10, optB88-vdW and RPBE are single points on those structures. optB88-vdW is close kin to rev-vdW-DF2, so their agreement shows little, and RPBE has no dispersion, so it binds large fragments too weakly. A star marks what is adsorbed. Each fragment is alone in its cell on a clean face, where a film that grows is crowded and rough. Energies are electronic, with no zero-point energy unless they say so. The slab is Rh64, with its lowest 32 atoms held, in a cell of 1.01 nm² by 25 Å, with a dipole correction. Its k-mesh is 2×2 shifted for structures and 3×3 shifted for energies, which are extrapolated from a Gaussian smearing of 0.2 eV. Each energy had a search for lower electronic states. rev-vdW-DF2's also tested for a magnet, and the other methods have spin only where it found one. Free molecules and solids were relaxed in rev-vdW-DF2 too, in cells and meshes of their own, and each method has one cutoff for them and the slab. Atoms count as bonded within 1.22 times the sum of their covalent radii plus 0.1 Å, and hollows of different stacking aren't told apart. Wavenumbers are with the slab held still, so by the reduced mass the stretch of a bond to one of its atoms is too low, by up to about half where that atom is much the lighter.", "search": "The learned potential PET-MAD relaxed 64 starts, which were made by docking it at random sites. It then tried 32 changes to the lowest. Another learned potential relaxed 96 more starts. DFT relaxed 5 of the proposed structures.", "known_errors": ["Against 9 binding energies of H, O and small molecules on Ru, Rh and Ir, derived from measurements, the mean absolute error was 0.33 eV (29% of the mean size) in rev-vdW-DF2, 0.49 (43%) in r²SCAN+rVV10, 0.33 (29%) in optB88-vdW and 0.29 (25%) in RPBE. In rev-vdW-DF2, all of them were too strong. RPBE's error is mostly that of NH₃ and two alkanes, which it binds too weakly or not at all. In rev-vdW-DF2, 7 differences between them of over 0.2 eV (0.61 on average) were 25% off, and 100% had the right sign. So rev-vdW-DF2 missed our pass mark (0.2 eV and 25%, with differences under 50% off and 85% right in sign). Trends between faces are barely tested. No measured case had a halogen, a precursor or a large ligand, or was on Mo or a compound.", "A random 75 early fragments were searched again, about three times as hard and from another seed. In rev-vdW-DF2 that found a state over 0.1 eV lower (3% of a mean formation energy) in 6 of them, by at most 0.8 eV. The larger ones among them had had about 50 to 65 starts on PET-MAD, where later ones have 112."], "formation_energy_eV": {"reaction": "5 CH4(g) + 2 H2O(g) → CH3C(O)CHC(CH2)O* + 9 H2(g)", "rev-vdW-DF2": 4.35, "r²SCAN+rVV10": 4.65, "optB88-vdW": 4.22, "RPBE": 6.87, "range": "2.65 eV, 53% of their mean size (0.43 eV without RPBE)", "signs": "agree"}, "in_rev-vdW-DF2": {"bonded": "C to 1 Rh (×3); O to 1 Rh (×2)", "bonds_to_the_slab_Å": {"C1–Rh(s)": [2.13], "C4–Rh(s)": [2.5], "O5–Rh(s)": [2.05], "C6–Rh(s)": [2.15], "O13–Rh(s)": [2.12]}, "own_bonds_Å": {"C1–C4": 1.44, "C4–O5": 1.32, "C4–C6": 1.48, "C6–C8": 1.45, "C8–C9": 1.5, "C8–O13": 1.28}, "bader_charge_e": -0.63, "bader_charges_e": {"C1": -0.11, "C4": 0.64, "O5": -1.03, "C6": -0.11, "C8": 0.77, "C9": 0.0, "O13": -1.08}, "work_function_eV": {"clean": 5.43, "with_it": 4.73}, "d_band_centre_of_the_bonded_atoms_when_clean_eV": -1.77, "largest_move_of_a_slab_atom_Å": 0.1, "wavenumbers_cm-1": "65 76 82 106 135 226 252 302 329 382 395 419 492 533 593 620 740 821 876 913 931 973 977 991 1148 1234 1280 1333 1353 1390 1407 1418 1432 2927 2996 3010 3035 3042 3101", "poses_and_their_eV_above_it_on_the_structures_mesh": [["C to 1 Rh (×3); O to 1 Rh (×2)", 0.0], ["C to 1 Rh (×3); O to 1 Rh (×2)", 0.16], ["C to 1 Rh (×4); O to 1 Rh (×2)", 0.26], ["C to 1 Rh (×2); O to 1 Rh (×2)", 0.3]], "structure_Å": "C1 0.00 0.00 2.21; H2 0.80 -0.67 2.53; H3 0.05 1.01 2.61; C4 -1.29 -0.63 2.13; O5 -1.37 -1.95 2.09; C6 -2.58 0.09 2.21; H7 -3.37 -0.53 2.62; C8 -2.70 1.51 2.48; C9 -3.86 1.99 3.30; H10 -4.72 1.31 3.23; H11 -4.15 3.01 3.00; H12 -3.54 2.03 4.35; O13 -1.81 2.37 2.16; Rh(s) -0.06 0.10 0.08; Rh(s) -1.46 -2.25 0.06; Rh(s) -2.85 0.13 0.07; Rh(s) -1.46 2.45 0.07"}, "run_times": ["a search for a fragment's poses with the learned potential PET-MAD (77 atoms): 256 s on 16 vCPUs (AMD EPYC).", "relaxations with a learned potential, and not DFT (77 atoms): 21 s on one shared H100.", "rev-vdW-DF2 relaxation of a slab, 6 runs (64 to 77 atoms): 27 to 153 s each on 16 vCPUs (AMD EPYC).", "rev-vdW-DF2 single point on a slab, with a search for lower electronic states, 3 runs (64 to 77 atoms): 18 to 367 s each on 16 vCPUs (AMD EPYC).", "r²SCAN+rVV10 single point on a slab, with a search for lower electronic states, 2 runs (64 to 77 atoms): 101 to 147 s each on 16 vCPUs (AMD EPYC).", "optB88-vdW single point on a slab, with a search for lower electronic states, 2 runs (64 to 77 atoms): 40 to 51 s each on 16 vCPUs (AMD EPYC).", "RPBE single point on a slab, with a search for lower electronic states, 2 runs (64 to 77 atoms): 29 to 40 s each on 16 vCPUs (AMD EPYC).", "rev-vdW-DF2 force constants of an adsorbate by finite differences in the DFT code, 3 runs (77 atoms): 309 to 384 s each on 16 vCPUs (AMD EPYC)."]}